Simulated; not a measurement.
{"formula": "CaAu2Zn3", "space_group": "P6/mmm", "property": "Bader charges", "method": {"name": "r²SCAN, with Bader's analysis of the density", "program": "our DFT code", "known_error": "In our tests on over 100 crystals, our DFT code's and VASP's mean charges of an element differed by 0.01 e in the median, and by about 0.3 e at most, in perchlorates, where our DFT code's match a calculation with all the electrons."}, "notes": ["Sites are numbered by element in the order of the structure's list, and are given only where an element's atoms differ by 0.05 e or more.", "A Bader charge is not an oxidation state: in a salt it's usually smaller, and in an alloy it also counts how the atoms share the space.", "Our own script averages the atoms' charges, and gives any maximum of the density on a bond between two like atoms of a non-metal or metalloid to those atoms.", "Electrons between the atoms, as in an electride, count as an atom's unless the density has a maximum there.", "The values leave out spin–orbit coupling."], "caution": "The crystal's structure or ground state is in some doubt; see the notes after the results.", "structure": {"cell": {"a": 9.604, "c": 4.236}, "sites": [["Ca", "1a", 0, 0, 0], ["Ca", "2d", "1/3", "2/3", 0.5], ["Au", "6l", 0.1906, 0.3812, 0], ["Zn", "3f", 0.5, 0, 0], ["Zn", "6k", 0.2951, 0, 0.5]], "relaxed_in": "r²SCAN", "starting_structure": "a calculated one from the Alexandria database"}, "values": {"mean_charges_e": {"Ca": 1.46, "Au": -1.06, "Zn": 0.22}, "charges_of_unlike_sites_e": {"Zn1": 0.28, "Zn2": 0.19}, "mean_basin_volumes_Å3": {"Ca": 14.3, "Au": 25.0, "Zn": 16.2}}, "ground_state": {"method": "r²SCAN", "program": "our DFT code", "energy_above_hull_meV_per_atom": 30, "magnetic_order": "none"}, "notes_on_the_results": {"notes": ["The remaining notes are on the crystal's structure and ground state.", "Another structure of this formula, one from Alexandria in space group P6/mmm too but with its atoms arranged differently, lies 24 meV per atom below the crystal."]}, "run_times": {"this_property": ["Our DFT code, r²SCAN single point with Bader charges (18 atoms, 324 k-points): 88 s on 4 vCPUs (Intel Xeon)."]}}